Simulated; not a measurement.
{"formula": "Cu3O2(PO4)", "space_group": "Cmc2_1", "property": "magnetic ground state among collinear orders", "method": {"name": "r²SCAN", "program": "dft", "known_error": "On insulators without a U in our tests, it told rightly whether a magnet has a net moment or is an antiferromagnet in 124 of 135, missed measured ordered moments by 0.4 μB on average, and gave an order to 9 of 22 that really have none. Its competing phases and elements may have used any of our builds. Put on one zero, their energies agreed within 0.13 meV per atom in nine of ten, but about one magnetic run in fifty ended in another state."}, "notes": ["The moments are spins alone, and a site's is that within a sphere whose radius is about 0.4 of its atom's shortest bond.", "A label such as Cu2 counts that element's sites, in the structure's order."], "caution": "Some of these results are doubtful; see the notes after them.", "structure": {"cell": {"a": 7.934, "b": 11.407, "c": 5.094}, "sites": [["Cu", "4a", 0, 0.012, 0], ["Cu", "8b", 0.1871, 0.3755, 0.1061], ["P", "4a", 0, 0.3013, 0.5557], ["O", "4a", 0, 0.3293, 0.8549], ["O", "4a", 0, 0.4138, 0.3742], ["O", "8b", 0.1594, 0.2364, 0.4715], ["O", "8b", 0.1604, 0.0139, 0.7471]], "relaxed_in": "r²SCAN", "starting_structure": "a calculated one from the Alexandria database"}, "values": {"magnetic_order": "antiferromagnetic", "kind_of_order_is_decided_in_this_method": true, "net_moment_μB_per_formula_unit": 0.0, "site_moments_μB": {"Cu2": [0.67, -0.67], "O1": [0.07, -0.07], "O2": [0.06, -0.06], "O3": [0.05, -0.05], "O4": [0.11, -0.11]}, "list_of_orders": [{"order": "the ground state's order (spins opposed in none of the Cu2–Cu2 pairs at 2.97 Å, none at 3.82 Å, all at 3.96 Å and all at 5.79 Å)", "energy_meV_per_magnetic_atom": -1.0}, {"order": "parallel spins", "energy_meV_per_magnetic_atom": 0}, {"order": "spins opposed in none of the Cu2–Cu2 pairs at 2.97 Å, half at 3.82 Å, half at 3.96 Å and none at 5.79 Å", "energy_meV_per_magnetic_atom": 0.8}, {"order": "spins opposed in none of the Cu2–Cu2 pairs at 2.97 Å, half at 3.82 Å, half at 3.96 Å and all at 5.79 Å", "energy_meV_per_magnetic_atom": 1.0}, {"order": "spins opposed in all of the Cu2–Cu2 pairs at 2.97 Å, half at 3.82 Å, half at 3.96 Å and none at 5.79 Å", "energy_meV_per_magnetic_atom": 1.9}]}, "ground_state": {"method": "r²SCAN", "program": "dft", "energy_above_hull_meV_per_atom": 72}, "notes_on_the_results": {"notes": ["By their coarse meshes of k-points, the list's energies can be several meV off.", "Spins are parallel out to 3.82 Å, and opposed in all of the Cu2–Cu2 pairs at 3.96 Å and in none at 4.83 Å. The spins form (010) layers 2.9 Å apart, two up and two down.", "This is the lowest state found from 14 collinear starts. The list's distances and energies, per magnetic atom, are from rougher runs with fewer k-points, on the structure relaxed from parallel spins. With the full k-points, and relaxed only where that promised a gain, this state lies 1.0 meV per magnetic atom below parallel spins. Relaxing this order promised next to no gain, so its structure is the one to which the parallel start relaxed. The list leaves out further states, from +2.0 up. The atoms that count as magnetic here are 2/3 of the Cu.", "Without a U, the gap in r²SCAN of a compound with moments on an open d shell can be several times too narrow."]}}